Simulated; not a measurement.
{"formula": "Hg3CdS4", "space_group": "Pmn2_1", "property": "phonon spectrum", "method": {"name": "harmonic phonons by finite displacements in r²SCAN+rVV10", "program": "The DFT code for the forces and phonopy 4.13 for the dynamical matrices, with our own scripts for the force constants, their interpolation and the sums", "known_error": "In our tests of r²SCAN on insulators without moments, the highest optical frequency at Γ, without any longitudinal shift, was typically 1.3% from the measured one (91 crystals) and the entropy at 298 K 1.2% (62), with nine in ten within about 6 and 4%, but one soft polar mode was 30% too low. Those tests had phonopy's usual interpolation, and not this one, which hasn't been tested against measurement. It's least sure for the softest sound waves, which it can make too stiff or too soft, and so for the displacements, above all in layers, chains or molecules."}, "notes": ["The force constants are from frozen waves at 8 distinct wavevectors, on a superlattice that is at least 13 Å across. The softest waves were calculated again with more k-points.", "The band gap in r²SCAN+rVV10 is too small for Born charges, so the LO–TO splitting is left out near Γ, and the top of each band of modes may be too low. So may the highest frequency, and any gap between the bands may be too wide or not be real.", "The sums over the modes are given whether or not the crystal survives to each temperature, and leave out anharmonicity and thermal expansion.", "An instability between the calculated wavevectors could be missed, as could a weak one to a uniform strain.", "The Debye temperature is that of a Debye spectrum with the same mean frequency, and can lie far from the usual one, which rests on the sound waves.", "Wavevectors q are in the reciprocal axes of the conventional cell.", "The values leave out spin–orbit coupling."], "caution": "Some of these results are doubtful; see the notes after them.", "structure": {"cell": {"a": 8.323, "b": 7.209, "c": 6.791}, "sites": [["Hg", "2a", 0, 0.1672, 0], ["Hg", "4b", 0.2497, 0.3333, 0.4999], ["Cd", "2a", 0, 0.8327, 0.4997], ["S", "2a", 0, 0.1641, 0.6231], ["S", "2a", 0, 0.8332, 0.1262], ["S", "4b", 0.2486, 0.6673, 0.6229]], "relaxed_in": "r²SCAN+rVV10", "starting_structure": "a calculated one from the Alexandria database"}, "values": {"has_imaginary_modes": false, "highest_frequency_cm-1": 296, "optical_frequencies_at_gamma_cm-1": [19, 21, 21, 22, 29, 30, 31, 32, 35, 39, 42, 42, 45, 46, 84, 98, 99, 102, 104, 104, 108, 186, 192, 192, 216, 220, 230, 234, 239, 246, 249, 256, 262, 265, 267, 268, 270, 274, 278, 281, 281, 284, 293, 294, 294], "frequencies_at_zone_boundary_cm-1": {"q = (1/2, 0, 1/2)": [15, 15, 22, 22, 26, 26, 29, 29, 30, 30, 35, 35, 43, 43, 47, 47, 79, 79, 95, 95, 106, 106, 108, 108, 220, 220, 231, 231, 234, 234, 241, 241, 243, 243, 252, 252, 269, 269, 272, 272, 277, 277, 278, 278, 284, 284, 285, 285], "q = (0, 1/2, 0)": [16, 18, 19, 20, 22, 23, 25, 26, 27, 29, 34, 35, 38, 42, 46, 47, 65, 74, 96, 101, 102, 103, 107, 108, 202, 207, 213, 213, 225, 232, 233, 245, 245, 252, 258, 262, 263, 266, 268, 268, 273, 279, 279, 284, 288, 289, 290, 296], "q = (0, 0, 1/2)": [17, 17, 19, 19, 21, 21, 22, 22, 26, 26, 30, 30, 39, 39, 43, 43, 76, 76, 104, 104, 106, 106, 109, 109, 206, 206, 207, 207, 238, 238, 242, 242, 249, 249, 252, 252, 267, 267, 268, 268, 278, 278, 279, 279, 286, 286, 288, 288], "q = (0, 1/2, 1/2)": [19, 19, 21, 21, 22, 22, 24, 24, 26, 26, 35, 35, 36, 36, 40, 40, 84, 84, 98, 98, 108, 108, 110, 110, 221, 221, 233, 233, 237, 237, 240, 240, 242, 242, 253, 253, 254, 254, 258, 258, 277, 277, 280, 280, 286, 286, 290, 290], "q = (1/2, 0, 0)": [22, 22, 22, 22, 26, 26, 30, 30, 33, 33, 40, 40, 42, 42, 47, 47, 63, 63, 98, 98, 101, 101, 104, 104, 202, 202, 212, 212, 241, 241, 249, 249, 253, 253, 261, 261, 265, 265, 268, 268, 272, 272, 279, 279, 288, 288, 294, 294], "q = (1/2, 1/2, 1/2)": [22, 22, 23, 23, 24, 24, 28, 28, 28, 28, 36, 36, 41, 41, 42, 42, 88, 88, 102, 102, 103, 103, 104, 104, 233, 233, 234, 234, 239, 239, 243, 243, 245, 245, 252, 252, 257, 257, 261, 261, 277, 277, 280, 280, 283, 283, 285, 285], "q = (1/2, 1/2, 0)": [24, 24, 25, 25, 26, 26, 29, 29, 30, 30, 36, 36, 45, 45, 46, 46, 75, 75, 92, 92, 104, 104, 105, 105, 213, 213, 224, 224, 230, 230, 234, 234, 252, 252, 259, 259, 269, 269, 273, 273, 276, 276, 282, 282, 284, 284, 289, 289]}, "dispersion_cm-1": {"(ζ, 0, 0)": {"ζ = 0": [0, 0, 0, 19, 21, 21, 22, 29, 30, 31, 32, 35, 39, 41, 42, 45, 46, 84, 98, 99, 102, 104, 104, 108, 186, 192, 192, 216, 220, 230, 234, 239, 246, 249, 256, 262, 265, 267, 269, 270, 274, 278, 281, 281, 284, 293, 293, 294], "ζ = 1/4*": [11, 13, 21, 25, 27, 28, 28, 29, 31, 32, 32, 38, 40, 41, 44, 45, 46, 79, 96, 101, 101, 103, 103, 107, 191, 198, 218, 221, 222, 230, 238, 241, 244, 254, 260, 261, 262, 265, 268, 271, 275, 276, 279, 284, 284, 292, 293, 295], "ζ = 1/2": [22, 22, 22, 22, 26, 26, 30, 30, 33, 33, 40, 40, 42, 42, 47, 47, 63, 63, 98, 98, 101, 101, 104, 104, 202, 202, 212, 212, 241, 241, 249, 249, 253, 253, 261, 261, 265, 265, 268, 268, 272, 272, 279, 279, 288, 288, 294, 294]}, "(0, ζ, 0)": {"ζ = 0": [0, 0, 0, 19, 21, 21, 22, 29, 30, 31, 32, 35, 39, 41, 42, 45, 46, 84, 98, 99, 102, 104, 104, 108, 186, 192, 192, 216, 220, 230, 234, 239, 246, 249, 256, 262, 265, 267, 269, 270, 274, 278, 281, 281, 284, 293, 293, 294], "ζ = 1/4*": [13, 13, 19, 21, 23, 26, 28, 29, 29, 30, 33, 34, 39, 40, 43, 44, 46, 84, 97, 100, 102, 104, 106, 107, 192, 199, 218, 221, 228, 229, 232, 233, 242, 247, 249, 259, 264, 265, 270, 271, 276, 276, 280, 281, 288, 292, 293, 295], "ζ = 1/2": [16, 18, 19, 20, 22, 23, 25, 26, 27, 29, 34, 35, 38, 42, 46, 47, 65, 74, 96, 101, 102, 103, 107, 108, 202, 207, 213, 213, 225, 232, 233, 245, 245, 252, 258, 262, 263, 266, 268, 268, 273, 279, 279, 284, 288, 289, 290, 296]}, "(0, 0, ζ)": {"ζ = 0": [0, 0, 0, 19, 21, 21, 22, 29, 30, 31, 32, 35, 39, 41, 42, 45, 46, 84, 98, 99, 102, 104, 104, 108, 186, 192, 192, 216, 220, 230, 234, 239, 246, 249, 256, 262, 265, 267, 269, 270, 274, 278, 281, 281, 284, 293, 293, 294], "ζ = 1/4*": [13, 13, 20, 22, 22, 22, 25, 26, 26, 28, 35, 36, 37, 40, 41, 43, 47, 87, 101, 102, 104, 104, 106, 110, 198, 198, 214, 216, 221, 231, 235, 241, 248, 250, 254, 255, 261, 265, 266, 270, 270, 280, 282, 283, 284, 291, 293, 293], "ζ = 1/2": [17, 17, 19, 19, 21, 21, 22, 22, 26, 26, 30, 30, 39, 39, 43, 43, 76, 76, 104, 104, 106, 106, 109, 109, 206, 206, 207, 207, 238, 238, 242, 242, 249, 249, 252, 252, 267, 267, 268, 268, 278, 278, 279, 279, 286, 286, 288, 288]}}, "density_of_states": {"bin_width_cm-1": 20, "percent_of_modes": [2, 24, 7, 2, 4, 10, 0, 0, 0, 0, 4, 10, 12, 12, 12]}, "mean_frequency_cm-1": 154, "mean_frequency_by_element_cm-1": {"Hg": 56, "Cd": 98, "S": 242}, "debye_temperature_of_the_mean_frequency_K": 296, "widest_gap_cm-1": 76, "branch_groups": [{"branches": 24, "range_cm-1": [0, 110], "kinetic_energy_percent": {"Hg": 71, "Cd": 22}}, {"branches": 24, "range_cm-1": [186, 296], "kinetic_energy_percent": {"S": 93}}], "zero_point_energy_meV_per_atom": 28.7, "vibrational_free_energy_meV_per_atom": {"50 K": 26, "100 K": 18, "200 K": -11, "298 K": -50, "600 K": -213, "1000 K": -489}, "vibrational_entropy_J_per_K_mol_atoms": {"50 K": 11.3, "100 K": 20.4, "200 K": 33.8, "298 K": 42.8, "600 K": 59.6, "1000 K": 72.2}, "isochoric_heat_capacity_J_per_K_mol_atoms": {"50 K": 10.6, "100 K": 16.2, "200 K": 21.7, "298 K": 23.4, "600 K": 24.5, "1000 K": 24.8}, "isochoric_specific_heat_at_298_K_J_per_g_K": 0.222, "mean_on_site_force_constant_N_per_m": {"Hg": 69, "Cd": 95, "S": 117}, "rms_displacement_along_one_axis_at_298_K_Å": {"Hg": 0.197, "Cd": 0.152, "S": 0.144}, "rms_displacement_along_one_axis_at_0_K_Å": {"Hg": 0.05, "Cd": 0.049, "S": 0.055}, "rms_displacement_by_axis_at_298_K_Å": {"Hg": {"a": 0.194, "b": 0.194, "c": 0.201}, "Cd": {"a": 0.151, "b": 0.151, "c": 0.154}, "S": {"a": 0.144, "b": 0.143, "c": 0.145}}}, "ground_state": {"method": "r²SCAN+rVV10", "program": "dft", "energy_above_hull_meV_per_atom": 36, "magnetic_order": "none"}, "notes_on_the_results": {"notes": ["For the interpolation, each force constant is shared among its pair's periodic images, with weights that fall as the seventh power of their distance, and the shares are then adjusted to meet Born and Huang's conditions of rotational invariance and zero stress. That leaves the modes at the superlattice's own wavevectors as they were calculated.", "With so small a gap the electrons are smeared by 0.15 eV, as a metal's are, which can put some of them across it.", "The zone's boundary is listed only where a wave doubles the cell. The softest mode there has 93% of its kinetic energy on Hg. Hg moves furthest.", "The dispersion's lines are in the reciprocal axes of the conventional cell, and run from Γ up to the wave that doubles the primitive cell. A point with * is interpolated, which is least sure for the lowest branches, and can make a real mode imaginary, or an imaginary one real. Without the LO–TO splitting, its longitudinal modes may be too low at ζ = 0, and any interpolated point is less sure.", "The remaining notes are on the crystal's structure and ground state.", "In r²SCAN+rVV10, a gap as narrow as this crystal's is often half the real one, or less."]}, "run_times": {"this_property": ["r²SCAN+rVV10 single point, 160 runs: from 19 s (16 atoms, 128 k-points) to 2.6 min (32 atoms, 144 k-points) on 16 vCPUs (AMD EPYC), summing to 3.0 h.", "phonopy, phonon spectrum and thermal properties from given force constants (16 atoms): 2 s on 4 vCPUs (Intel Xeon).", "phonopy, phonon spectrum and thermal properties from given force constants (16 atoms): 2 s on 1 vCPU (Intel Xeon).", "phonopy, phonon density of states from given force constants (16 atoms): 1 s on 1 vCPU (Intel Xeon).", "phonopy, phonon dispersion from given force constants (16 atoms): 1 s on 1 vCPU (Intel Xeon).", "Together these used 48 vCPU-hours."]}}